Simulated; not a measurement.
{"formula": "Zn3Ti2O7", "space_group": "Cmc2_1", "property": "orbital make-up of the electronic states", "method": {"name": "r²SCAN, with Löwdin's projections of the states", "program": "our DFT code", "known_error": "In our tests on 61 crystals, our DFT code and VASP agreed within 0.05 eV on a centre and 1 point on a share nine times in ten, but another choice of orbitals often changes a share by 10 to 60% of itself, and typically moves a centre by 0.1 eV, or by 0.3 for an early metal's d and 0.7 for a metal's p."}, "notes": ["Our DFT code projects the states on free atoms' orbitals, made orthogonal by Löwdin's method, and our own script averages over energy, so counts and shares are approximate.", "A shell's centre is the mean energy of the middle 80% of its filled states, over all its element's atoms, and its marks are the means around their 10% and 90% points. Its count includes its share of the bonds, so a formally empty shell has one too.", "What a shell has below the lowest energy that is counted, as in the 2s bands of N, O and F, is left out, so its count can be short.", "In our tests against measurement (in arXiv:1505.05245 and arXiv:2007.11150), r²SCAN put the d states of Zn and Cd 1.6 to 3.2 eV too high.", "Energies are from the valence-band top, and states are counted down to −12 eV, or −17 for Zn 3d. A shell may have gaps between its marks, so its centre is a mean and needn't be a level. Weight in a distant band can pull a mark far out, and the centre too.", "The shares of the highest filled and the lowest empty state are means over any states that are degenerate with them. Those within 0.3 eV can differ, since a flatter band nearby can outweigh that state.", "The rest of the states lies in shells that aren't named, such as most elements' outer s, or in no orbital, as between the atoms. Most metals' empty p shells aren't projected on, so their neighbours' counts and shares take in part of that weight.", "The remaining notes are on the crystal's structure and ground state.", "The gap in r²SCAN is typically 20 to 30% too narrow, by our tests."], "structure": {"cell": {"a": 18.09, "b": 5.168, "c": 5.225}, "sites": [["Zn", "4a", 0, 0.2442, 0], ["Zn", "8b", 0.1991, 0.2717, 0.0772], ["Ti", "8b", 0.1037, 0.2527, 0.5421], ["O", "4a", 0, 0.1319, 0.5875], ["O", "8b", 0.0779, 0.4283, 0.2042], ["O", "8b", 0.1299, 0.0777, 0.8441], ["O", "8b", 0.2046, 0.3588, 0.4567]], "relaxed_in": "r²SCAN", "starting_structure": "a calculated one from the Alexandria database"}, "values": {"filled_shells": {"Zn 3d": {"electrons_per_atom": 9.9, "centre_eV": -4.41, "lower_mark_eV": -5.4, "upper_mark_eV": -2.2}, "Ti 3d": {"electrons_per_atom": 1.9, "centre_eV": -3.34, "lower_mark_eV": -5.4, "upper_mark_eV": -1.0}, "O 2p": {"electrons_per_atom": 5.1, "centre_eV": -2.54, "lower_mark_eV": -5.3, "upper_mark_eV": -0.4}}, "shares_within_0.3_eV_of_the_valence_band_top_percent": {"O 2p": 82, "Zn 3d": 14, "Ti 3d": 2, "the rest": 2}, "shares_within_0.3_eV_of_the_conduction_band_bottom_percent": {"Ti 3d": 88, "O 2p": 8, "the rest": 3}, "shares_of_the_highest_filled_state_percent": {"O 2p": 82, "Zn 3d": 15, "Ti 3d": 2, "the rest": 1}, "shares_of_the_lowest_empty_state_percent": {"Ti 3d": 93, "O 2p": 4, "the rest": 2}}, "ground_state": {"method": "r²SCAN", "program": "our DFT code", "energy_above_hull_meV_per_atom": 68, "magnetic_order": "none"}, "run_times": {"this_property": ["Our DFT code, r²SCAN single point with density of states (24 atoms, 5×5×5 k-mesh, 11×11×11 k-mesh for the density of states): 83 s on 16 vCPUs (AMD EPYC)."]}}